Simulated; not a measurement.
{"formula": "SrBi2Nb2O9", "space_group": "Cmc2_1", "property": "point defect", "of": {"defect": "La on Sr's site"}, "method": {"name": "r²SCAN supercell at one k-point, searched from several starting structures in PBEsol, corrected for its size, and set against HSE06's band edges", "program": "VASP 6.6.1, with our DFT code for the band edges and the permittivity, and pydefect 0.10.1 for the correction"}, "notes": ["Charges from +1 to −1 were calculated, in a supercell of 112 atoms whose images lie 11.2 Å apart. There, at one mean-value k-point, away from Γ, VASP relaxed ten defect structures with PBEsol, and then, with r²SCAN, the best at each charge that the defect held. A relaxation stops, often at its first step in the second functional, once it is predicted to gain under 4 meV more in the first or 8 meV in the second, and that gain is counted. One that runs out of steps may have up to 50 meV left. The size correction (after Kumagai and Oba) uses a static permittivity of 49 to 185 by axis.", "Only the nearest neighbours are listed, so longer bonds may be left out. In such a compound of Bi and Nb, HSE06's gap may be too wide as well as too narrow, and the levels' depths err with it. The edges' error also passes into the formation energies of charged states, and of those with a shallow or localised carrier."], "caution": "Some of these results are doubtful; see the notes after them.", "structure": {"cell": {"a": 24.981, "b": 5.573, "c": 5.591}, "sites": [["Sr", "4a", 0, 0.25, 0], ["Bi", "8b", 0.1998, 0.2188, 0.078], ["Nb", "8b", 0.0835, 0.2504, 0.4966], ["O", "4a", 0, 0.297, 0.4636], ["O", "8b", 0.0675, 0.0188, 0.7378], ["O", "8b", 0.0847, 0.4754, 0.1987], ["O", "8b", 0.1567, 0.1833, 0.4613], ["O", "8b", 0.2501, 0.479, 0.2829]], "relaxed_in": "r²SCAN", "starting_structure": "a calculated one from the Materials Project"}, "values": {"host_band_gap_eV": 3.64, "stable_charges": [1, 0], "further_charges_may_be_stable": true, "transition_levels": [{"charges": "+1/0", "above_valence_band_eV": null, "below_conduction_band_eV": null}], "formation_energy_with_fermi_level_at_valence_band_top_eV": {"+1": -2.88, "0": null}, "formation_energy_with_fermi_level_in_mid_gap_eV": -1.07, "growth_for_these_energies": {"favours_the_defect": "most", "chemical_potentials_from_elements_at_0_K_eV": {"La": -6.72, "Sr": -5.12}, "in_equilibrium_with": ["elemental Bi", "solid Bi₄Nb₂O₁₁ (structure by analogy)", "solid BiNbO₄ from the Materials Project", "solid LaNbO₄ from the Materials Project"]}, "unpaired_electrons": {"+1": 0, "0": 1}}, "ground_state": {"method": "r²SCAN", "program": "our DFT code", "energy_above_hull_meV_per_atom": 0, "magnetic_order": "none"}, "notes_on_the_results": {"notes": ["Aligned by the mean electrostatic potential, HSE06's valence-band top lies 0.58 eV below r²SCAN's, and its conduction-band bottom 0.26 eV above r²SCAN's, whose gap is 2.80 eV with the supercell's settings. These values leave out spin–orbit coupling, which widens the ground state's gap by 0.02 eV. Unless it is said below, a deep level stays put while those edges move, so its depth changes by that edge's shift.", "It isn't known whether the defect can turn negative.", "At a charge of +1, it has 10 O at 2.42 to 3.07 Å, where Sr had 10 O at 2.53 to 3.05 Å. At a charge of 0 the defect has the localised electron. 29% of its orbital is on one Nb, with 55% in all on six more Nb, up to 5.6 Å away. The first Nb's 6 bonds to O, of 1.89 to 2.15 Å, change by between −0.05 and +0.09 Å.", "The following capture's numbers are only for information, and aren't settled, since the energy of one of its two charges isn't. At a charge of 0 the defect can capture a hole from the valence-band top, which frees 3.38 eV. The atoms then move, by 2.1 amu^½ Å in mass-weighted distance, and give 0.67 eV to phonons, so the emission peaks at 2.71 eV. Of that relaxation, 0.24 eV is the correction for the cell's size, mostly for the ions' polarisation beyond it. The motion and its forces are only those within the cell. By the forces that set off that motion, the phonons' mean energy is 66 meV, and so the Huang–Rhys factor is 10. That makes the band 0.50 eV wide at half its height in the cold, and 0.54 eV at 300 K. The two states' parabolas cross 2.7 eV up, which is the classical barrier to capture without light. Any error in HSE06's gap passes into these energies.", "Where La has a partly filled d or f shell, its levels are less sure, since r²SCAN misplaces such a shell. At a charge of −1 the extra electrons spread widely from each of the search's usual starting structures that settled in PBEsol, whose conduction band lies too low. So four distorted starting structures were relaxed again at a k-point where that band lies 0.33 eV higher. None gave a settled structure with those electrons localised in the gap. A DX centre isn't ruled out.", "At a charge of 0 the electron is loosely trapped. In our tests such ones came out up to 1.1 eV deeper than in HSE06, so that charge's energy and levels aren't settled.", "These numbers aren't settled, and are only for information. With the Fermi level at the valence-band top, the formation energy came out at 0.50 eV at a charge of 0. A localised carrier's energy is from an orbital of the distorted cell without it, and moves with its band edge from r²SCAN to HSE06. Counted from the valence-band top, the runs put the level (+1/0) at 3.38 eV.", "O₂ is taken as no richer than at 1000 K and 1 bar, and all else is at 0 K. With the Fermi level less than 2.88 eV above the valence-band top its energy is below zero, so it would form until it had pushed the Fermi level back.", "The remaining notes are on the crystal's structure and ground state.", "Without spin–orbit coupling, a wide gap in r²SCAN of an oxide of Bi is typically within about 10% of the measured edge of absorption."], "on_the_method": {"known_error": "Twenty donors' levels were 0.15 eV from measured ones on average, but the seven deeper than 0.1 eV were 0.4 off and the worst 1.4; formation energies were 0.5 eV off for Schottky and Frenkel pairs, nearly all in halides, and a like calculation of neutral oxygen vacancies was 0.8 eV off."}}, "run_times": {"this_property": ["Our DFT code, r²SCAN single point (28 atoms, 36 k-points): 16 s on 4 vCPUs (Intel Xeon 6975P-C).", "Our DFT code, HSE06 single point (28 atoms, 36 k-points): 2.2 min on 16 vCPUs (AMD EPYC).", "Our DFT code, HSE06 single point with band energies (28 atoms, 36 k-points, bands at 1 k-point): 3.3 min on 16 vCPUs (AMD EPYC).", "Our DFT code, r²SCAN single point with band energies (28 atoms, 72 k-points, bands at 4 k-points): 15 s on 16 vCPUs (AMD EPYC).", "Our DFT code, r²SCAN DFPT Γ-point phonons, permittivity and Born charges with their ground state (28 atoms, 48 k-points, further k-points of its own for the field's response): 3.0 min on 16 vCPUs (AMD EPYC).", "pydefect, finite-size charge corrections, 14 runs: 2 to 3 s each on 4 vCPUs (AMD EPYC), summing to 39 s.", "Its runs, timed or not, include those on the perfect crystal, and any on an element, but not those behind its hull of competing phases."]}}